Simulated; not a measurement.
{"formula": "CaMg5P4", "space_group": "P-3m1", "property": "refractive index and optical absorption", "method": {"name": "r²SCAN by independent particles, moved to HSE06's gap, without excitons, local fields, phonons or spin–orbit coupling", "program": "dft", "known_error": "In our tests on 54 crystals with direct gaps over 1.2 eV, it missed the refractive index measured below the gap by 3% on average, while Abbe numbers were about a quarter too high, and absorption near the edge was often only half the measured."}, "notes": ["The onsets share the error of HSE06's gap. In our tests on 150 semiconductors to which it gave 1 to 4 eV, HSE06 missed the measured gap by 0.3 eV on average, and was up to about 1 eV too narrow in ionic ones.", "The remaining notes are on the crystal's structure and ground state.", "The gap in r²SCAN is typically 20 to 30% too narrow, by our tests."], "caution": "Some of these results are doubtful; see the notes after them.", "values": {"refractive_index_at_long_wavelengths": 2.75, "electronic_permittivity": 7.58, "refractive_index_at_589_nm": 3.04, "refractive_index_at_589_nm_by_polarisation": {"across c": 3.0, "along c": 3.13}, "birefringence_at_long_wavelengths": 0.075, "birefringence_at_589_nm": 0.131, "abbe_number": null, "onset_of_direct_absorption_at_1_per_μm_eV": 2.86, "onset_above_band_gap_eV": 0.9, "onset_of_direct_absorption_at_10_per_μm_eV": 3.15, "direct_absorption_at_589_nm_per_μm": 0, "efficiency_of_an_ideal_solar_cell_0.5_μm_thick_by_direct_absorption_percent": 4.2}, "structure": {"cell": {"a": 4.188, "c": 13.488}, "sites": [["Ca", "1a", 0, 0, 0], ["Mg", "1b", 0, 0, 0.5], ["Mg", "2d", "1/3", "2/3", 0.1894], ["Mg", "2d", "1/3", "2/3", 0.6709], ["P", "2d", "1/3", "2/3", 0.3864], ["P", "2d", "1/3", "2/3", 0.8684]], "relaxed_in": "r²SCAN", "starting_structure": "a calculated one, made by putting other elements into a structure from the Materials Project or the Crystallography Open Database and relaxing it with the learned potential PET-OMat"}, "ground_state": {"method": "r²SCAN", "program": "dft", "energy_above_hull_meV_per_atom": 21, "magnetic_order": "none"}, "notes_on_the_results": {"notes": ["Every transition is moved up by 0.16 eV, which makes the least direct gap 2.79 eV, as in HSE06. The band gap in HSE06 is 1.97 eV, and without phonons nothing is absorbed between the two.", "The transition across r²SCAN's least direct gap, at L, is weak: its Kane energy 2|p|²/m is 0.07 eV, as a mean over polarisations (0.10 across c and 0.00 along c). The first transition at that point whose mean Kane energy is 1 eV or more lies 0.21 eV higher.", "Some polarisation reaches 1 per μm at 2.83 eV, and at 2.93 eV all of them do, a spread of 0.10 eV. By axis, it is first reached at 2.93 eV across c and 2.83 eV along c.", "Up to 10 eV, the mean ε₂, smoothed, has a peak of 18 at 4.5 eV.", "The mean index rises by 0.2790 from 656 to 486 nm, for an Abbe number of 7.3, which doesn't count, since with phonons the crystal would absorb some of that light across its indirect gap.", "Sunlight (AM1.5G) offers 15.3 mA/cm² above the band gap of 1.97 eV, of which a film 500 nm thick on a mirror, with no reflection at its front, absorbs 2.8 by direct transitions. With only the radiative loss of a perfect absorber with that gap, a film's efficiency would be 4.2%. With so indirect a gap a real film also absorbs with a phonon's help, as silicon does, and could be far more efficient."]}, "run_times": {"this_property": ["HSE06 single point with band energies (10 atoms, 72 k-points, bands at 1 k-point): 27 s on 16 vCPUs (AMD EPYC).", "r²SCAN single point with independent-particle optics, 2 runs (10 atoms, 144 k-points): 10 s (1 k-point for the optics, 24 empty bands) and 1.9 min (45 empty bands) on 4 vCPUs (AMD EPYC).", "Together these used 15 vCPU-minutes."]}}